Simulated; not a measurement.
{"film": "amorphous Y₂O₃", "guest": "Sn", "charge": "+2", "method": "Plane-wave PAW DFT in our DFT code, at Γ, in fixed periodic cells with one added atom of the guest. Many starts were proposed by a learned potential, and r²SCAN found every structure here, with a cutoff of 330 eV, coarse grids and a held total spin. Energies are single points at those structures, with a free spin and the program's search for lower electronic states, in r²SCAN, r²SCAN+rVV10 and PBEsol at 570 eV, and in HSE06 and DD-PBE0 at 510 eV. (The cutoffs are smooth, and the program's warnings quote their upper ends, 10% higher.) Another method may prefer another site, spin or path than r²SCAN's. DD-PBE0 is PBE0 with 1/ε∞ of exact exchange, here 0.26. A full shell with a wide gap was tested for a magnetic state only in r²SCAN. There is no spin–orbit coupling, and no thermal or zero-point term. A cell's highest filled and lowest empty Kohn–Sham levels are given where they lie at the guest, shifted for its images, which can put them outside the gap.", "cells": "The film is modelled by 6 periodic cells, with no surface, which were chosen from 12 for a low energy and a wide gap. First the learned potential PET-MAD-S 1.6 quenched them from the melt at a median rate of about 600 K/ps, with springs to keep hot anions from pairing. r²SCAN, in an earlier build of our DFT code, then aged each by keeping whichever of over 100 local disturbances lowered it, and r²SCAN+rVV10 relaxed it to zero stress. This record uses 1 of them. Cell 1 is left out, as its film partly crystallised during the searches.", "check_against_measurements": "This film and charge haven't been checked. In the method's main check, which it missed, singly charged ions' barriers in SiO₂ and As₂Se₃ were about a quarter too low. Six looser comparisons were from 56% too low to 31% too high, and four disputed or doubtful measurements were missed by factors of 2 to 9.", "known_errors": "Cells' barriers scatter by a median 21% of their mean. A missed chain leaves a barrier too high, and a missed site too low. Searched twice as hard from another seed, 11 barriers under 2.8 eV moved by a mean of 7% (37% at worst). Higher ones are usually too high: 11 moved by a mean of 12% (39% at worst), mostly downwards. The RPA, at r²SCAN's structures, differed from 113 full shells' barriers by a mean of 4%, and VASP's r²SCAN from 14 barriers by 1%. In cells four times as large, 9 barriers at charge +1 moved by a mean of 1.4%, and 3 other saddles weren't found again. Real films have rarer and deeper traps, and other defects, than a few small cells do.", "film_alone": {"atoms_in_a_cell": {"O": 63, "Y": 42}, "density_g_per_cm3": 5.19, "r²SCAN_permittivity_at_Γ_as_a_median_of_three_cells": {"static": 17.87, "optical": 3.85}, "gap_at_Γ_eV": {"r²SCAN": 4.22, "r²SCAN+rVV10": 4.15, "PBEsol": 3.64, "HSE06": 5.21, "DD-PBE0": 6.03}}, "definitions": "A cell's barrier is the highest top on the lowest chain of hops found that takes the guest from its lowest site to a site at least 10 Å away, and counts from the lowest site. The search, in r²SCAN, pulled the guest from the low sites in many directions, ran elastic bands between some of them, converged the saddles that mattered, and relaxed to both sides of each. The other methods were run only at the first site and r²SCAN's one or two highest tops, so they can miss their own highest. It's that atom's own barrier, with no field and no other defect. The charge is the whole cell's, and the barrier has no correction for its images. The film's strain energy is that of its atoms as they stand, with the guest taken away, over the untouched film. Its lasting change compares the last site with the first, each emptied and relaxed. Two of the film's atoms count as bonded up to 0.33 Å over their covalent radii's sum, unless both are Si, Ge, B or P and they share two or more N, O or C neighbours. A bond is listed as broken or made only if their distance also changes by over 0.5 Å, and a metal's contacts with metals, Si or Ge aren't listed.", "this_charge's_mean_energy_over_the_stablest_at_mid-gap_eV": {"r²SCAN": 0.0, "HSE06": 0.0}, "mean_barrier_eV": {"r²SCAN": 3.61, "r²SCAN+rVV10": 3.62, "PBEsol": 3.24, "HSE06": 3.53, "DD-PBE0": 3.55}, "methods_spread_percent_of_r²SCAN's": 11, "rates": {"about": "log₁₀ of the rate a second of such a move, from each method's mean barrier, with an assumed prefactor of 10¹³ a second, no field, and the film and the charge unchanged. An error of 0.2 eV is 1.5 powers of ten at 400 °C.", "100 °C": {"r²SCAN": -35.8, "r²SCAN+rVV10": -35.9, "PBEsol": -30.8, "HSE06": -34.7, "DD-PBE0": -34.9, "r²SCAN's_slowest_and_fastest_cells": [-35.8, -35.8]}, "400 °C": {"r²SCAN": -14.0, "r²SCAN+rVV10": -14.1, "PBEsol": -11.3, "HSE06": -13.4, "DD-PBE0": -13.6, "r²SCAN's_slowest_and_fastest_cells": [-14.1, -14.1]}}, "by_cell": {"cell 2": {"search": "5 paths that a learned potential proposed, 303 pulls and 22 bands met 183 sites and 41 converged saddles, in 17,374 force calls, of which the last 5,881 gained little or nothing.", "barrier_eV": {"r²SCAN": 3.61, "r²SCAN+rVV10": 3.62, "PBEsol": 3.24, "HSE06": 3.53, "DD-PBE0": 3.55}, "r²SCAN": {"lowest_site": {"film's_bonds_changed": {"broken": {"Y–O": 20}, "made": {"Y–O": 20}}, "neighbours_Å": "O 2.04, O 2.06, O 2.09, Y 3.13, Y 3.28, Y 3.69", "guest's_Bader_charge_e": 1.21, "cell's_moment_μB": 0, "highest_filled_level": {"over_the_film's_valence_edge_eV": -0.24, "share_on_the_guest": 0.26}, "film's_strain_energy_eV": 3.9, "atoms_within_3.6_Å_of_the_guest_xyz": "O -1.00 1.39 1.12; O 0.63 1.32 -1.45; O 1.82 0.12 1.01; O -2.13 1.16 -1.87; O -2.76 -0.95 0.98; Y 2.41 1.97 -0.21; Y -1.24 -2.15 1.91; Y -2.98 -0.77 -1.14; O 1.21 -0.91 -2.95; Y 2.83 -1.77 0.02; Y -0.62 0.42 -3.29; Y -1.79 2.90 -0.49; O -1.64 -1.58 -2.71"}, "highest_top": {"distance_from_the_lowest_site_Å": 9.3, "film's_bonds_changed_since_then": {"broken": {"Y–O": 24}, "made": {"Y–O": 25}}, "neighbours_Å": "O 1.97, O 2.05, Y 2.90", "guest's_Bader_charge_e": 1.23, "cell's_moment_μB": 0, "lowest_empty_level": {"over_the_film's_valence_edge_eV": 3.25, "share_on_the_guest": 0.33}, "film's_strain_energy_eV": 5.93, "atoms_within_3.6_Å_of_the_guest_xyz": "O 1.12 -0.18 1.61; O 1.49 -0.36 -1.37; O -1.29 -1.91 1.60; Y -2.80 0.73 -0.21; O 1.04 2.74 0.21; Y 2.74 -1.20 0.32; Y 0.17 0.79 -2.93; O -1.82 1.06 -2.19; Y -0.63 -0.37 3.07; O -2.47 0.58 2.04; O -0.69 -3.17 -1.16; Y 1.78 2.09 2.17"}, "hops": [{"top_eV": 2.59, "neighbours_at_the_top_Å": "O 1.98, O 2.12, O 2.13, Y 2.86", "next_site_eV": 0.68, "neighbours_there_Å": "O 2.01, O 2.07, O 2.07, Y 3.14, Y 3.36", "guest_moves_Å": 0.6, "film's_largest_move_Å": 2.8, "lesser_sites_passed": 2}, {"top_eV": 2.4, "neighbours_at_the_top_Å": "O 2.07, O 2.12, O 2.27, O 2.30, Y 3.24", "next_site_eV": 0.39, "neighbours_there_Å": "O 2.05, O 2.10, O 2.14, Y 3.68, Y 3.78", "guest_moves_Å": 1.0, "film's_largest_move_Å": 3.3, "lesser_sites_passed": 5}, {"top_eV": 3.17, "top_is": "the highest point of a pull or a band, as no saddle converged", "neighbours_at_the_top_Å": "O 1.95, O 2.08, O 2.09, Y 3.69", "next_site_eV": 0.29, "neighbours_there_Å": "O 2.10, O 2.13, O 2.24, O 2.56, Y 3.26", "guest_moves_Å": 3.0, "film's_largest_move_Å": 3.0, "lesser_sites_passed": 1}, {"top_eV": 1.91, "neighbours_at_the_top_Å": "O 2.04, O 2.14, O 2.14, O 2.42, Y 2.97", "next_site_eV": 1.02, "neighbours_there_Å": "O 2.11, O 2.11, O 2.17, O 2.17, Y 3.42", "guest_moves_Å": 3.3, "film's_largest_move_Å": 2.2, "lesser_sites_passed": 2}, {"top_eV": 2.34, "neighbours_at_the_top_Å": "O 2.11, O 2.13, O 2.27, O 2.35, Y 3.08", "next_site_eV": 0.73, "neighbours_there_Å": "O 2.02, O 2.12, O 2.21, O 2.32, Y 2.93, Y 3.31", "guest_moves_Å": 0.6, "film's_largest_move_Å": 2.4}, {"top_eV": 3.61, "neighbours_at_the_top_Å": "O 1.97, O 2.05, Y 2.90", "next_site_eV": 2.4, "neighbours_there_Å": "O 2.16, O 2.17, O 2.22, O 2.31, O 2.38, Y 3.07", "guest_moves_Å": 3.4, "film's_largest_move_Å": 1.9}], "film's_bonds_changed_at_the_end": {"broken": {"Y–O": 27}, "made": {"Y–O": 27}}, "lasting_change_in_the_film_eV": 0.9}}}, "doubts": ["Some of these results are doubtful; see the notes after them."], "notes_on_the_results": {"doubts": ["In cell 2 the guest leaves the film damaged, so a lower way probably exists, which may be a collective one."]}, "run_times": ["further relaxations at one charge, in r²SCAN at the searches' cutoff, in our DFT code (106 atoms): 66 s on one H100.", "a stretch of the search for hops, in r²SCAN at the searches' cutoff, in our DFT code, 3 runs (106 atoms): 499 to 755 s each on one H100.", "searches for saddles and their ends with a learned potential, and not DFT, 2 runs (106 atoms): 696 to 706 s each on one shared H100.", "saddles from proposed paths, in r²SCAN at the searches' cutoff, in our DFT code (106 atoms): 91 s on one H100.", "bands that could complete a lower chain, in r²SCAN at the searches' cutoff, in our DFT code, 2 runs (106 atoms): 70 to 86 s each on one H100.", "single points in r²SCAN, with the search for lower states, in our DFT code, 4 runs (105 to 106 atoms): 250 to 675 s each on 8 vCPUs (AMD EPYC 9755).", "single points in r²SCAN, then r²SCAN+rVV10, then PBEsol, with the search for lower states, in our DFT code, 2 runs (106 atoms): 142 to 199 s each on 8 vCPUs (AMD EPYC 9755).", "single points in HSE06, then DD-PBE0, with the search for lower states, in our DFT code, 2 runs (106 atoms): 15 to 29 s each on one H100.", "relaxations of the film with the guest taken out, in r²SCAN at the searches' cutoff, in our DFT code (105 atoms): 972 s on 4 vCPUs (AMD EPYC 9755)."]}